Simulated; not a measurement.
{"formula": "SrLa3NiCoO8", "space_group": "Pm", "property": "relaxed structure and formation energy", "method": {"name": "r²SCAN+U (U = 2.4 eV on Ni and 2.3 eV on Co)", "program": "dft", "known_error": "On oxides and halides with a U in our tests, it missed measured formation enthalpies by 0.03 eV per atom and volumes by 1% on average. Its competing phases and elements may have used any of our builds. Put on one zero, their energies agreed within 0.13 meV per atom in nine of ten, but about one magnetic run in fifty ended in another state."}, "notes": ["A learned potential took the relaxation's first steps, and DFT finished it. No distortion of lower symmetry was looked for, except any that an order of spins or orbitals brings, so the crystal may be unstable against one.", "The hull is built from a list of measured and predicted phases of these elements, in the same method. Most of those were relaxed by a learned potential and then loosely by DFT, which in a few left the potential's cell as it was.", "The energies of the metals with a U, and of O₂, F₂ and Cl₂, each have a shift that is fitted to measured formation enthalpies.", "A label such as La1 counts that element's sites, in the structure's order.", "The formation energy is relative to fcc Sr (ferromagnetic in r²SCAN, unlike the real metal; the moments lower that metal by about 8 meV per Sr atom), double hcp La, Ni's fitted energy, Co's fitted energy and O₂'s fitted energy.", "Its gap is called direct or indirect in the zone of the magnetic cell, which is twice as large as the crystal's primitive cell and folds its bands.", "In our tests on oxides, the gap in r²SCAN with a U missed measured ones by 0.5 eV on average, and was about as often too wide as too narrow.", "r²SCAN+U can choose the wrong magnetic order, or give one to a crystal that really has none.", "With a U, an order of the d orbitals can distort a crystal far more than it really does."], "caution": "Some of these results are doubtful; see the notes after them.", "values": {"formation_energy_eV_per_atom": -2.89, "energy_above_hull_meV_per_atom": 0, "band_gap_eV": 1.01, "gap_is_direct": true, "least_direct_gap_eV": 1.01, "density_g_per_cm3": 6.69, "volume_Å3_per_atom": 13.3, "magnetic_order": "antiferromagnetic", "kind_of_order_is_decided_in_this_method": true, "net_moment_μB_per_formula_unit": 0.0, "dimensions_of_bonding": 3, "is_polar": true, "nearest_neighbours_Å": {"Co–O": 1.86, "Ni–O": 1.96, "La–O": 2.32, "Sr–O": 2.48}, "neighbours": {"Sr": "9 O at 2.48 to 2.74 Å", "La1 and La3": "9 O at 2.32 to 2.76 Å", "La2": "9 O (1 at 2.32 and 8 at 2.61 to 2.83 Å)", "Ni": "6 O (4 at 1.96, 1 at 2.14 and 1 at 2.19 Å) [NiO₆ octahedron, uneven bonds]", "Co": "6 O (4 at 1.86, 1 at 2.23 and 1 at 2.36 Å) [CoO₆ octahedron, uneven bonds, angles 87 to 93°]", "O1": "1 Ni at 2.19 Å, 3 La (1 at 2.40 and 2 at 2.74 Å) and 2 Sr at 2.73 Å", "O2": "1 Ni at 2.14 Å, 1 Sr at 2.48 Å and 4 La (1 at 2.70, 2 at 2.72 and 1 at 2.73 Å)", "O3": "5 La (1 at 2.32 and 4 at 2.73 to 2.76 Å) and 1 Co at 2.36 Å", "O4": "1 Co at 2.23 Å, 3 La (1 at 2.32, 1 at 2.65 and 1 at 2.83 Å) and 2 Sr at 2.74 Å", "O5 and O6": "1 Co at 1.86 Å, 1 Ni at 1.96 Å (Co–O–Ni 175 to 176°), 3 La at 2.58 to 2.62 Å and 1 Sr at 2.66 to 2.68 Å"}, "shortest_distances_of_other_pairs_Å": {"La–Co": 3.17, "La–Ni": 3.21, "Sr–Ni": 3.23, "Sr–Co": 3.23, "La–La": 3.57, "Sr–La": 3.59, "Ni–Co": 3.81}, "lowest_mixture_of_other_formulas": [{"formula": "SrLaCoO4", "space_group": "C2/m", "share_of_atoms": 0.5, "formation_energy_eV_per_atom": -2.724, "structure_is_from": "our own calculations"}, {"formula": "La2O3", "space_group": "P-3m1", "share_of_atoms": 0.357, "formation_energy_eV_per_atom": -3.771, "structure_is_from": "the Materials Project"}, {"formula": "NiO", "space_group": "Fm-3m", "share_of_atoms": 0.143, "formation_energy_eV_per_atom": -1.234, "structure_is_from": "the Materials Project"}], "energy_above_that_mixture_meV_per_atom": -5}, "structure": {"cell": {"a": 5.394, "b": 5.398, "c": 6.941, "beta": 112.86}, "sites": [["Sr", "1a", 0, 0, 0], ["La", "1a", 0.2801, 0, 0.5612], ["La", "1b", 0.5093, 0.5, 0.0075], ["La", "1b", 0.7798, 0.5, 0.5658], ["Ni", "1a", 0.6381, 0, 0.2787], ["Co", "1b", 0.1374, 0.5, 0.2766], ["O", "1a", 0.4677, 0, 0.9359], ["O", "1a", 0.8035, 0, 0.6129], ["O", "1b", 0.3229, 0.5, 0.6452], ["O", "1b", 0.9531, 0.5, 0.9286], ["O", "2c", 0.3893, 0.2593, 0.2878], ["O", "2c", 0.8997, 0.2577, 0.2916]], "relaxed_in": "r²SCAN+U (U = 2.4 eV on Ni and 2.3 eV on Co)", "before_relaxation": {"source": "a calculated one from the Materials Project", "space_group": "Amm2", "cell": {"a": 5.464, "b": 5.512, "c": 12.706}, "sites": [["Sr", "2a", 0, 0, 0], ["La", "2a", 0, 0, 0.2796], ["La", "2b", 0.5, 0, 0.504], ["La", "2b", 0.5, 0, 0.7832], ["Ni", "2a", 0, 0, 0.64], ["Co", "2b", 0.5, 0, 0.1385], ["O", "2a", 0, 0, 0.4628], ["O", "2a", 0, 0, 0.8101], ["O", "2b", 0.5, 0, 0.3204], ["O", "2b", 0.5, 0, 0.9679], ["O", "8f", 0.2603, 0.2494, 0.6448]]}}, "notes_on_the_results": {"notes": ["The crystal's relaxation began in space group Amm2 with 14 atoms in the primitive cell, and didn't keep that symmetry.", "Through its 9 O, Sr shares faces with 5 La, 2 Ni and 2 Co, edges with 4 La, and corners with 4 Sr, 4 La and 1 Ni. Through its 9 O, La1 shares faces with 1 Sr, 4 La, 2 Ni and 2 Co, edges with 2 Sr and 2 La, and corners with 8 La and 1 Ni. Through its 9 O, La2 shares faces with 4 Sr, 1 La, 2 Ni and 2 Co, edges with 4 La, and corners with 8 La and 1 Co. Through its 9 O, La3 shares faces with 5 La, 2 Ni and 2 Co, edges with 2 Sr and 2 La, and corners with 4 Sr, 4 La and 1 Co. Through its 6 O, Ni shares faces with 2 Sr and 6 La, and corners with 1 Sr, 1 La and 4 Co. Through its 6 O, Co shares faces with 2 Sr and 6 La, and corners with 2 La and 4 Ni.", "No other structure of this formula was found to lie lower.", "Occupations of the d shells' natural orbitals, out of 1 for each spin, with U = 2.3 eV on Co and 2.4 eV on Ni: Ni, majority 1.00 × 2, 0.99, 0.98, 0.95 and minority 0.99 × 3, 0.18, 0.17; Co, majority 1.00 × 2, 0.99 × 2, 0.64 and minority 0.99 × 2, 0.29, 0.15, 0.13.", "The electrons with a U may settle in several states, and this is the lowest that a search found in this cell. The orbitals with a U have less symmetry than the starting structure, and the atoms were free to follow."]}, "run_times": {"relaxation_and_ground_state": ["The learned potential PET-OMat, first guess at the structure, which DFT may not use (14 atoms): 8 s on 4 vCPUs (AMD EPYC).", "r²SCAN+U single point, 7 runs: from 21 s (14 atoms, 120 k-points, light settings) to 52 s (28 atoms, 18 k-points, spin-polarised, light settings) on 4 vCPUs (AMD EPYC), summing to 4.4 min.", "r²SCAN+U single point, 21 runs (spin-polarised): from 15 s (14 atoms, 120 k-points, light settings) to 1.9 min (28 atoms, 60 k-points, light settings) on 16 vCPUs (AMD EPYC), summing to 12 min.", "r²SCAN+U search for the lowest filling of the orbitals, 3 runs (spin-polarised, light settings): from 53 s (28 atoms, 8 k-points) to 6.2 min (14 atoms, 20 k-points) on 4 vCPUs (AMD EPYC), summing to 12 min.", "r²SCAN+U relaxation, 11 runs (spin-polarised): from 22 s (14 atoms, 120 k-points, 2 steps) to 83 s (28 atoms, 60 k-points, 7 steps) on 16 vCPUs (AMD EPYC), summing to 8.7 min.", "r²SCAN+U single point with band energies, 2 runs (28 atoms, 120 k-points, spin-polarised): 42 s (bands at 10 k-points) and 68 s (bands at 52 k-points) on 16 vCPUs (AMD EPYC).", "Together these used 7.1 vCPU-hours."]}}